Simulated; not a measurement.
{"formula": "RbPSe6", "space_group": "Pca2_1", "property": "an insulator's quasiparticle gap, as photoemission measures it", "method": {"name": "G₀W₀, starting from the crystal as relaxed in r²SCAN+rVV10", "program": "dft", "settings": {"start": "PBE"}, "as_run": ["G₀W₀ from PBE, by the DFT code, on the structure that r²SCAN+rVV10 relaxed in the DFT code, with the screening's full dependence on frequency and without spin–orbit coupling or phonons."], "by_quantity": ["band gap, least direct gap: G₀W₀ from PBE"], "in_general": "One step of many-body perturbation theory corrects a starting functional's band edges for screened exchange and correlation. Excitons, phonons and spin–orbit coupling, which usually lower absorption edges, are left out. Started from r²SCAN it averaged 0.1 eV above 24 simple solids' measured gaps, and started from HSE06 0.3, scattering by 0.2. From r²SCAN, shallow filled d levels left gaps too narrow, by 1.4 eV in CuCl and 0.5 in ZnO, probably partly because our basis is incomplete. The DFT code calculates the quasiparticle levels. Our own scripts extrapolate them in plane waves and k-points, interpolate the corrections onto the crystal's denser bands, and for heavy atoms may estimate spin–orbit coupling from its effect in r²SCAN.", "caveats": ["One step of GW depends on its start. From PBE it usually leaves gaps too narrow, most with shallow filled d levels, or where it more than doubles PBE's gap."]}, "notes": ["G₀W₀ from PBE, by the DFT code, on the structure that r²SCAN+rVV10 relaxed in the DFT code, with the screening's full dependence on frequency and without spin–orbit coupling or phonons."], "caution": "Some of these results are doubtful; see the notes after them.", "structure": {"cell": {"a": 11.792, "b": 6.852, "c": 11.414}, "sites": [["Rb", "4a", 0.1317, 0.185, 0], ["P", "4a", 0.1659, 0.7714, 0.3091], ["Se", "4a", 0.0833, 0.6735, 0.1348], ["Se", "4a", 0.1051, 0.2559, 0.6889], ["Se", "4a", 0.1246, 0.0749, 0.3384], ["Se", "4a", 0.1297, 0.9327, 0.6098], ["Se", "4a", 0.1354, 0.5629, 0.4477], ["Se", "4a", 0.1456, 0.7352, 0.7798]], "relaxed_in": "r²SCAN+rVV10", "starting_structure": "a measured one from the Crystallography Open Database"}, "values": {"band_gap_by_G₀W₀_from_PBE_in_eV": 2.77, "least_direct_gap_by_G₀W₀_from_PBE_in_eV": 2.79, "excess_of_the_least_direct_gap_over_the_band_gap_by_G₀W₀_from_PBE_in_eV": 0.03}, "notes_on_the_results": {"notes": ["Band gap by G₀W₀: 2.77 eV, indirect, from a point near k = (0.5, 0.09, 0.27) to the zone-boundary point k = (0.5, 0, 0). At their nearest, the two edges' k-points lie 0.17 Å⁻¹ apart. The least direct gap is 2.79 eV, at the zone-boundary point k = (0.5, 0, 0). Other k-points, in another valley or along a flat band, lie so near an edge in energy that whether the gap is direct is too close to tell. Taken at face value, the valence band is 0.02 eV lower at Γ than at a point near k = (0.5, 0.09, 0.27), and the conduction band is 0.03 eV higher at a point near k = (0.15, 0.17, 0.11) than at the zone-boundary point k = (0.5, 0, 0). Here k is in the reciprocal axes of the conventional cell.", "In PBE, G₀W₀'s two edge states lie 1.88 eV apart. With bare exact exchange in place of PBE's exchange and correlation they would lie 8.0 eV apart, so screening takes back 5.3 eV. The quasiparticles' weights Z are 0.73 at the top and 0.75 at the bottom.", "Convergence: 8 k-points, with the screening and the empty bands cut off at 100 eV, give an unconverged 2.79 eV. Extrapolating the mesh, from 4 and 8 points, changes that by −0.02 eV. Extrapolating the basis, by runs with harder PAW files and cutoffs of up to 260 eV on a coarser mesh, and by a remainder that is fitted to higher cutoffs in small cells, changes it by 0.00 eV. An edge lies between the mesh's points, where the correction is interpolated. The numerical error is about ±0.06 eV, mostly from the basis.", "Spin–orbit coupling narrows r²SCAN's gap by 0.05 eV."], "on_the_method": {"caveats": ["An edge lies between the mesh's points, where the correction is interpolated. The numerical error is about ±0.06 eV, mostly from the basis."], "uncertainty_of_the_calculation": {"band gap": "0.06 eV"}}}, "run_times": {"this_calculation": ["G₀W₀@PBE quasiparticle energies with their ground state, 3 runs (32 atoms): from 6.0 min (2 k-points, 2,314 bands, 100 eV screening cutoff) to 19 min (4 k-points, 2,314 bands, 100 eV screening cutoff) on 16 vCPUs (AMD EPYC), summing to 41 min.", "G₀W₀@PBE quasiparticle energies with their ground state, 3 runs (32 atoms): from 18 min (2 k-points, 4,658 bands, 165 eV screening cutoff) to 3.7 h (2 k-points, 8,999 bands, 260 eV screening cutoff) on 60 vCPUs, summing to 4.3 h.", "r²SCAN+rVV10 single point with band energies (32 atoms, 12 k-points, bands at 2 k-points): 51 s on 16 vCPUs (Intel Xeon).", "r²SCAN single point (32 atoms, 12 k-points): 24 s on 4 vCPUs (AMD EPYC).", "r²SCAN single point (32 atoms, 54 k-points): 36 s on 16 vCPUs (Intel Xeon).", "r²SCAN single point with band energies, 6 runs (32 atoms, 12 k-points): from 19 s (bands at 13 k-points) to 1.7 min (bands at 46 k-points) on 16 vCPUs, summing to 4.0 min.", "r²SCAN single point with band energies (32 atoms, 12 k-points, bands at 4 k-points): 28 s on 4 vCPUs (AMD EPYC).", "r²SCAN+SOC single point with band energies (32 atoms, 12 k-points, with a search for the band edges over many further k-points): 97 s on 16 vCPUs (AMD EPYC).", "Together these used 273 vCPU-hours."]}}